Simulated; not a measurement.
{"formula": "Ca2ScGaS5", "space_group": "Cmc2_1", "property": "dielectric response", "method": {"name": "r²SCAN perturbation theory, at 0 K", "program": "dft", "known_error": "In our tests against measurements, in r²SCAN, electronic permittivities over 5, in transition metals' compounds, were typically 16% too high (12 crystals), and static ones under 20 in those compounds were 13% off (10, mostly measured at room temperature)."}, "notes": ["The indices and the reflectance, at normal incidence, hold well below the gap and above the vibrations, and the polarisability is by Clausius and Mossotti's relation. A single permittivity is a mean over directions, and the single index and the reflectance follow from the mean electronic permittivity. The principal indices are listed lowest first, and the birefringence is their spread.", "Tensors have x along a and y in the plane of a and b, and a Born tensor is that of the atom at its site's listed position, with a row for each direction of the field. An element's sites are numbered in the structure's order.", "The listed frequencies are harmonic, at Γ and transverse, with each degenerate set given once. Stability away from Γ wasn't calculated.", "The static permittivity is for a cell that keeps its shape, so it leaves out any part from a piezoelectric strain.", "The remaining notes are on the crystal's structure and ground state.", "The gap in r²SCAN is typically 20 to 30% too narrow, by our tests."], "structure": {"cell": {"a": 3.762, "b": 16.899, "c": 11.946}, "sites": [["Ca", "4a", 0, 0.1141, 0], ["Ca", "4a", 0, 0.1299, 0.3563], ["Sc", "4a", 0, 0.2108, 0.6486], ["Ga", "4a", 0, 0.4425, 0.2409], ["S", "4a", 0, 0.0482, 0.6309], ["S", "4a", 0, 0.289, 0.0045], ["S", "4a", 0, 0.3119, 0.3007], ["S", "4a", 0, 0.3567, 0.6725], ["S", "4a", 0, 0.497, 0.9045]], "relaxed_in": "r²SCAN", "starting_structure": "a calculated one from the Alexandria database"}, "values": {"static_permittivity": 16.0, "electronic_permittivity": 5.76, "ionic_permittivity": 10.2, "refractive_index": 2.4, "principal_refractive_indices": [2.368, 2.379, 2.452], "birefringence": 0.083, "reflectance_below_the_gap": 0.17, "electronic_polarisability_Å3_per_formula_unit": 27.8, "static_permittivity_tensor": [[15.5, 0, 0], [0, 16.4, 0], [0, 0, 16.0]], "electronic_permittivity_tensor": [[6.01, 0, 0], [0, 5.61, 0], [0, 0, 5.66]], "born_charges_e": [{"site": "Ca1", "mean": 2.58, "tensor": [[2.35, 0, 0], [0, 2.62, 0.33], [0, 0.25, 2.78]]}, {"site": "Ca2", "mean": 2.69, "tensor": [[2.54, 0, 0], [0, 2.73, -0.36], [0, 0.11, 2.8]]}, {"site": "Sc", "mean": 3.51, "tensor": [[4.42, 0, 0], [0, 3.4, -0.25], [0, -0.25, 2.7]]}, {"site": "Ga", "mean": 2.53, "tensor": [[2.81, 0, 0], [0, 2.61, 0.18], [0, 0.31, 2.17]]}, {"site": "S1", "mean": -2.05, "tensor": [[-2.56, 0, 0], [0, -2.15, -0.08], [0, -0.01, -1.44]]}, {"site": "S2", "mean": -2.48, "tensor": [[-3.24, 0, 0], [0, -1.63, 0.1], [0, 0.05, -2.57]]}, {"site": "S3", "mean": -2.33, "tensor": [[-2.47, 0, 0], [0, -2.38, -0.09], [0, -0.16, -2.13]]}, {"site": "S4", "mean": -2.38, "tensor": [[-2.04, 0, 0], [0, -2.84, -0.06], [0, -0.11, -2.26]]}, {"site": "S5", "mean": -2.07, "tensor": [[-1.8, 0, 0], [0, -2.37, 0.07], [0, 0.17, -2.05]]}], "infrared_active_frequencies_cm-1": [66, 80, 83, 92, 100, 105, 107, 111, 115, 131, 138, 138, 142, 157, 163, 170, 187, 191, 194, 197, 201, 204, 210, 219, 223, 229, 241, 245, 252, 284, 291, 303, 303, 322, 324, 325, 327, 331, 336, 367, 400, 422], "permittivity_that_each_adds": [0.64, 0.23, 0.66, 0.07, 0.11, 0.23, 0.01, 0.0, 0.79, 0.01, 0.58, 0.01, 0.01, 0.32, 0.2, 0.06, 0.13, 0.86, 0.05, 0.04, 0.22, 0.54, 0.76, 0.0, 0.96, 0.23, 1.19, 0.24, 0.19, 0.01, 0.09, 0.15, 0.02, 0.15, 0.0, 0.04, 0.17, 0.06, 0.07, 0.03, 0.08, 0.0], "other_optical_frequencies_cm-1": [71, 93, 111, 127, 173, 190, 207, 243, 328], "highest_polar_longitudinal_frequency_cm-1": 423}, "ground_state": {"method": "r²SCAN", "program": "dft", "energy_above_hull_meV_per_atom": 31, "magnetic_order": "none"}, "notes_on_the_results": {"notes": ["Of the 10.2 that the ions add to the mean permittivity, 1.19 comes from the vibration at 241 cm⁻¹ (kinetic energy 75% S and 21% Sc), 0.96 from that at 223 cm⁻¹ (71% S and 24% Sc) and 0.86 from that at 191 cm⁻¹ (70% S and 29% Sc). The lowest vibration that adds 0.1 or more is at 66 cm⁻¹ (42% S, 26% Ga, 17% Ca and 16% Sc), and adds 0.64. The polar vibrations' mean frequency, weighted by what each adds and taken over inverse squares, is 135 cm⁻¹.", "The lowest optical vibration's kinetic energy is 42% S, 26% Ga, 17% Ca and 16% Sc, and the highest one's 66% S and 32% Ga."]}, "run_times": {"this_property": ["r²SCAN DFPT Γ-point phonons, permittivity and Born charges with their ground state (18 atoms, 81 k-points, further k-points of its own for the field's response): 93 s on 16 vCPUs (AMD EPYC)."]}}